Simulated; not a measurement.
{"material": "amorphous ZnSnO₃", "defect": "C in place of O", "method": "These results are calculated by density functional theory, in the hybrid HSE06 unless a key names another functional. The film is modelled by 6 periodic cells, with no surface, which were chosen from 8 for a low energy and a wide gap. First the learned potential PET-MAD-S 1.6 quenched them from the melt at about 60 K/ps, with springs to keep hot anions from pairing. r²SCAN then aged each by keeping whichever of over 100 local disturbances lowered it, and r²SCAN+rVV10 relaxed it to zero stress. Plain r²SCAN then relaxed its atoms once more. Each site is a random O atom of a cell. The film only relaxes about the defect, and isn't melted or annealed with it, so an impurity that was there during growth may be bonded otherwise. Our plane-wave PAW DFT code relaxed each charge at fixed volume and spin, first in r²SCAN (500 eV) from distorted starts and from the neighbouring charges' structures, and then in HSE06 (450 eV) from the best of those, at the k-point (¼, ¼, ¼), with Γ too for the band edges. Spin–orbit coupling and zero-point motion are left out. Charged cells have Kumagai and Oba's correction, and vertical levels that of Gake et al., both in our own code, with the film's dielectric constants from perturbation theory in r²SCAN, at Γ in one to three of its cells.", "known_error": "In our tests, mostly on vacancies, H and main-group guests in oxides and nitrides, a site's thermodynamic level in HSE06 moved by 0.05 eV in VASP at the same structures (root mean square), by 0.2 in a cell four times as large, and by 0.2 with 60% more starts, which moved a mean of six sites by 0.1. Most hardly moved, and a few by 1 eV or more. Those starts moved HSE06's vertical levels by 0.4 eV, and formation energies in both HSE06 and r²SCAN by 0.2, apart from two sites in Si₃N₄. Where we compared them, HSE06's gaps of such cells lay from about 1.5 eV under measured ones (SiO₂ and AlN) to about 1 over (Nb₂O₅), so whether a level near an edge is in a real film's gap isn't settled.", "check_against_measurements": "In HSE06, eleven vertical levels in amorphous oxides were 0.9 eV from measured absorption, photoemission and detrapping energies (root mean square), which misses our bar of 0.6, though an absorption also has the attraction that these leave out. The error in a change was 1.2 eV, against 2.1 for predicting none. HSE06's thermodynamic levels in two silicate glasses failed against redox potentials in melts: under 80% of pairs were in order, and changes were worse than predicting none. A melt compensates each charge and these cells don't, and the errors follow the defect's charge, by about 1 eV for each unit.", "definitions": "A level is the Fermi level at which two relaxed charges are equal in energy, whatever barrier lies between them. A vertical level keeps the atoms of its first charge, and has no attraction between electron and hole. Each method's edges are its own highest filled and lowest empty levels of the same cell with nothing added. They can be tail states, and they and the film's own traps can lie on the miscoordinated atoms that a fast quench leaves. U is the level at which a charge gains an electron less that at which it loses one. It is given only at sites where every carrier is on or beside the defect, so its mean needn't be the difference of the mean levels. A carrier counts as spread if under about half of it lies in a sphere of 15 atoms' volume. So small a cell can't hold a shallow, hydrogen-like state. A state with no unpaired electron is spin-restricted. Each method has its own state of each charge, which is the lowest that it found, except that one with a spread carrier has to be 0.7 eV lower to count, and one with a carrier trapped elsewhere 0.5 eV. Charges that weren't tried can be lower, as the film itself can trap further carriers. A bond is any contact within 0.45 Å of the covalent radii's sum that no third atom bridges at over 80°. Formation energies have the Fermi level at the method's own valence edge, and exchange atoms with graphite and O₂ molecules. They leave out what the glass itself gained, where undoing the defect shows a gain. An atom's spin or share is that in its Voronoi cell.", "charges_tried": ["+2", "+1", "0", "−1", "−2"], "site": "1 of 6", "place_angstrom": [7.37, 6.58, 0.84], "bonds_of_the_O_that_was_there_in_r2scan": "Sn at 2.02, Sn at 2.14, Sn at 2.15 Å", "the_host_cells_atoms_by_number_of_bonds_in_r2scan": {"O": {"2": 1, "3": 37, "4": 25}, "Sn": {"4": 1, "5": 3, "6": 17}, "Zn": {"4": 13, "5": 8}}, "structure_before_relaxing_made_from_the_r2scan_host": {"lattice_angstrom": [[10.799, 0.252, 0.291], [0.252, 10.941, -0.074], [0.291, -0.074, 10.643]], "positions_angstrom": {"O1": [6.51, 0.92, 1.59], "O2": [8.51, 8.46, 8.79], "O3": [3.35, 7.03, 10.05], "O4": [1.83, 7.25, 5.17], "O5": [8.7, 5.5, 8.69], "O6": [9.95, 6.02, 1.6], "O7": [6.91, 10.3, 9.82], "O8": [4.83, 1.74, 10.33], "O9": [7.88, 2.51, 9.58], "O10": [3.38, 1.54, 7.78], "O11": [5.25, 3.6, 7.55], "O12": [9.6, 1.03, 5.96], "O13": [0.93, 9.76, 4.57], "O14": [3.6, 4.59, 0.73], "O15": [1.62, 7.01, 1.68], "O16": [9.94, 3.93, 10.55], "O17": [7.92, 3.6, 6.75], "O18": [5.85, 6.64, 6.92], "O19": [7.98, 9.49, 5.99], "O20": [0.37, 5.46, 3.86], "O21": [3.72, 10.07, 10.21], "O22": [7.04, 3.66, 1.33], "O23": [10.04, 3.41, 4.67], "O24": [1.67, 1.72, 10.28], "O25": [6.2, 4.75, 9.78], "O26": [8.6, 6.66, 6.14], "O27": [9.25, 11.02, 8.39], "O28": [8.6, 8.75, 1.28], "O29": [1.96, 3.29, 6.01], "O30": [10.8, 5.48, 7.01], "O31": [9.49, 2.58, 2.19], "O32": [4.8, 1.53, 5.27], "O33": [3.15, 5.47, 6.84], "O34": [3.21, 10.28, 5.42], "O35": [1.3, 3.38, 1.96], "O36": [5.71, 9.14, 1.21], "O37": [1.4, 10.39, 7.95], "O38": [10.59, 8.8, 6.87], "O39": [5.91, 4.59, 4.98], "O40": [3.18, 5.03, 4.1], "O41": [9.2, 10.91, 3.46], "O42": [5.79, 10.15, 3.89], "O43": [6.98, 7.64, 3.64], "O44": [5.98, 7.48, 9.57], "O45": [0.38, 8.91, 0.02], "O46": [1.98, 4.32, 9.0], "O47": [11.11, 6.68, 9.24], "O48": [5.64, 9.64, 7.41], "O49": [2.97, 8.11, 7.64], "O50": [1.06, 10.74, 1.96], "O51": [4.67, 7.82, 4.86], "O52": [1.94, 1.51, 4.16], "O53": [9.42, 0.45, 0.53], "O54": [4.78, 3.0, 2.86], "O55": [8.41, 5.19, 3.49], "O56": [4.76, 6.61, 2.02], "O57": [3.22, 8.94, 2.57], "O58": [7.09, 2.25, 4.18], "O59": [9.94, 8.42, 3.5], "O60": [6.85, 1.24, 7.35], "O61": [3.83, 0.55, 2.27], "O62": [10.58, 2.77, 7.88], "Sn63": [2.48, 10.59, 3.38], "Sn64": [10.82, 4.52, 8.84], "Sn65": [9.68, 7.17, 7.73], "Sn66": [8.8, 1.93, 7.72], "Sn67": [8.12, 4.8, 10.51], "Sn68": [9.74, 9.96, 5.19], "Sn69": [7.51, 10.16, 7.87], "Sn70": [2.51, 0.41, 9.1], "Sn71": [6.2, 2.79, 5.97], "Sn72": [8.1, 1.92, 0.8], "Sn73": [10.1, 9.98, 1.9], "Sn74": [10.3, 4.42, 2.87], "Sn75": [1.59, 5.22, 5.44], "Sn76": [5.09, 10.94, 0.46], "Sn77": [5.5, 1.13, 3.38], "Sn78": [1.82, 8.97, 6.3], "Sn79": [7.45, 8.41, 10.55], "Sn80": [4.7, 6.2, 0.04], "Sn81": [5.17, 8.38, 2.98], "Sn82": [8.53, 7.08, 2.59], "Sn83": [4.56, 5.96, 5.49], "Zn84": [5.11, 9.93, 5.66], "Zn85": [2.45, 8.61, 0.64], "Zn86": [6.69, 4.13, 3.25], "Zn87": [0.41, 2.14, 5.58], "Zn88": [4.82, 8.05, 8.12], "Zn89": [9.0, 1.83, 4.1], "Zn90": [2.35, 6.45, 8.49], "Zn91": [0.93, 7.38, 3.45], "Zn92": [10.67, 10.22, 9.44], "Zn93": [3.22, 3.55, 7.62], "Zn94": [0.45, 1.55, 1.29], "Zn95": [11.11, 7.16, 0.51], "Zn96": [2.97, 1.35, 5.91], "Zn97": [5.0, 3.22, 0.96], "Zn98": [6.78, 5.19, 7.82], "Zn99": [5.9, 2.32, 8.89], "Zn100": [7.08, 7.7, 5.61], "Zn101": [2.95, 5.79, 2.3], "Zn102": [2.87, 3.06, 3.32], "Zn103": [9.0, 4.88, 5.54], "Zn104": [2.08, 3.57, 0.09], "C105": [7.37, 6.58, 0.84]}}, "gap_in_hse06_ev": 2.4, "gap_in_r2scan_ev": 1.2, "levels": [{"charges": "+2/+1", "above_valence_edge_in_hse06_ev": null, "below_conduction_edge_in_hse06_ev": null, "notes_on_hse06": ["Here there is no value, as a carrier is spread over the cell at charge +1."]}, {"charges": "+1/0", "above_valence_edge_in_hse06_ev": null, "below_conduction_edge_in_hse06_ev": null, "notes_on_hse06": ["Here there is no value, as a carrier is spread over the cell at charge +1."]}, {"charges": "0/−1", "above_valence_edge_in_hse06_ev": 3.05, "below_conduction_edge_in_hse06_ev": -0.65, "above_valence_edge_in_r2scan_ev": 1.93, "notes_on_hse06": ["Here it lies above the conduction edge, so charge −1 is at best metastable."]}, {"charges": "−1/−2", "above_valence_edge_in_hse06_ev": 2.22, "below_conduction_edge_in_hse06_ev": 0.19, "above_valence_edge_in_r2scan_ev": 1.38, "notes_on_hse06": ["Here neither charge is the lowest anywhere in the gap."]}, {"charges": "+2/0", "above_valence_edge_in_hse06_ev": 2.96, "below_conduction_edge_in_hse06_ev": -0.56, "above_valence_edge_in_r2scan_ev": 1.96, "notes_on_hse06": ["Here it lies above the conduction edge, so charge 0 is at best metastable."]}, {"charges": "0/−2", "above_valence_edge_in_hse06_ev": 2.63, "below_conduction_edge_in_hse06_ev": -0.23, "above_valence_edge_in_r2scan_ev": 1.65, "notes_on_hse06": ["Here it lies above the conduction edge, so charge −2 is at best metastable."]}], "vertical_levels": [{"from_charge": "0", "to_charge": "+1", "above_valence_edge_in_hse06_ev": 0.61, "below_conduction_edge_in_hse06_ev": 1.8}, {"from_charge": "−1", "to_charge": "0", "above_valence_edge_in_hse06_ev": 0.49, "below_conduction_edge_in_hse06_ev": 1.92}, {"from_charge": "−2", "to_charge": "−1", "above_valence_edge_in_hse06_ev": 1.06, "below_conduction_edge_in_hse06_ev": 1.34}], "u_by_charge_in_hse06_ev": {"−1": -0.84}, "states_in_hse06": [{"charge": "+2", "unpaired_electrons": 0, "carriers": "on or beside the defect", "lowest_of_the_charges_tried_at_fermi_levels": "throughout the gap", "formation_energy_in_r2scan_ev": 2.6, "correction_included_in_hse06_ev": 0.31, "bonds_of_the_added_C": "O at 1.37, O at 1.43, Sn at 2.16, Sn at 2.20 Å", "new_bonds_between_anions": ["O6–C105 at 1.42 Å", "O16–C105 at 1.37 Å"], "unpaired_electrons_tried_in_either_method": [0, 2], "starts": {"HSE06": 1, "r²SCAN": 13}, "largest_force_ev_per_angstrom": 0.012, "relaxed_positions_of_atoms_that_moved_over_0.15_angstrom": {"O2": [8.35, 8.4, 8.77], "O3": [4.21, 7.04, 9.56], "O4": [1.76, 7.36, 5.05], "O5": [9.03, 5.44, 8.75], "O6": [9.66, 6.49, 1.14], "O9": [8.41, 2.7, 9.78], "O11": [5.17, 3.58, 7.38], "O12": [9.53, 1.14, 6.04], "O13": [0.9, 9.9, 4.67], "O15": [1.76, 7.04, 1.32], "O16": [11.04, 4.7, 10.72], "O20": [0.51, 5.51, 3.57], "O22": [6.89, 3.6, 1.34], "O25": [6.31, 4.66, 9.63], "O28": [8.47, 8.8, 1.47], "O29": [1.98, 3.4, 5.82], "O30": [10.81, 5.55, 6.8], "O31": [9.49, 2.41, 2.18], "O33": [3.17, 5.6, 6.65], "O35": [1.38, 3.25, 2.03], "O36": [5.55, 9.02, 1.07], "O44": [7.22, 6.63, 10.97], "O46": [2.17, 4.41, 8.81], "O47": [11.3, 6.87, 8.96], "O53": [9.19, 0.31, 0.55], "O57": [3.13, 8.86, 2.67], "O59": [10.12, 8.44, 3.41], "Sn64": [10.99, 4.69, 8.66], "Sn66": [8.82, 2.02, 7.83], "Sn68": [9.75, 10.1, 5.33], "Sn72": [8.02, 1.85, 0.93], "Sn75": [1.6, 5.36, 5.27], "Sn79": [7.54, 8.57, 10.62], "Sn80": [4.95, 6.05, 0.13], "Sn82": [8.67, 7.19, 2.79], "Zn85": [2.33, 8.89, 0.76], "Zn88": [4.8, 8.01, 7.97], "Zn90": [2.6, 6.44, 8.42], "Zn91": [1.14, 7.45, 3.21], "Zn93": [3.21, 3.65, 7.37], "Zn94": [0.59, 1.51, 1.35], "Zn95": [11.17, 7.32, 0.21], "Zn97": [4.88, 3.11, 1.0], "Zn98": [6.64, 5.06, 7.74], "Zn99": [5.29, 2.02, 8.56], "Zn104": [1.93, 3.69, 0.03], "C105": [9.73, 5.08, 0.94]}}, {"charge": "+1", "unpaired_electrons": 1, "carriers": "some spread over the cell", "bonds_of_the_added_C": "O at 1.37, O at 1.42, Sn at 2.15, Sn at 2.20 Å", "new_bonds_between_anions": ["O6–C105 at 1.42 Å", "O16–C105 at 1.37 Å"], "atoms_with_most_spin": [{"atom": "Sn79", "spin": 0.04, "from_the_added_atom_angstrom": 4.4, "bonds": "O at 1.94, O at 2.01, O at 2.03, O at 2.03, O at 2.06 Å"}], "other_minima": [{"uncorrected_energy_over_this_in_hse06_ev": 1.42, "unpaired_electrons": 1, "carriers": "on or beside the defect"}], "unpaired_electrons_tried_in_either_method": [1, 3], "starts": {"HSE06": 2, "r²SCAN": 17}, "largest_force_ev_per_angstrom": 0.012, "relaxed_positions_of_atoms_that_moved_over_0.15_angstrom": {"O2": [8.35, 8.39, 8.76], "O3": [4.2, 7.05, 9.58], "O4": [1.77, 7.36, 5.05], "O5": [9.04, 5.43, 8.75], "O6": [9.68, 6.49, 1.14], "O9": [8.43, 2.7, 9.77], "O11": [5.18, 3.58, 7.38], "O13": [0.9, 9.9, 4.66], "O15": [1.76, 7.03, 1.33], "O16": [11.05, 4.7, 10.73], "O20": [0.52, 5.51, 3.57], "O22": [6.89, 3.59, 1.34], "O25": [6.32, 4.67, 9.63], "O28": [8.48, 8.8, 1.47], "O29": [1.99, 3.4, 5.83], "O30": [10.82, 5.55, 6.8], "O31": [9.5, 2.41, 2.18], "O33": [3.18, 5.6, 6.66], "O35": [1.39, 3.24, 2.03], "O36": [5.54, 9.02, 1.07], "O44": [7.24, 6.61, 11.01], "O46": [2.18, 4.41, 8.81], "O47": [11.31, 6.86, 8.95], "O53": [9.22, 0.31, 0.55], "O57": [3.13, 8.86, 2.67], "O59": [10.12, 8.44, 3.42], "Sn64": [11.0, 4.68, 8.66], "Sn68": [9.75, 10.09, 5.32], "Sn72": [8.02, 1.84, 0.92], "Sn75": [1.61, 5.36, 5.28], "Sn79": [7.54, 8.56, 10.62], "Sn80": [4.96, 6.05, 0.14], "Sn82": [8.66, 7.19, 2.78], "Zn85": [2.35, 8.87, 0.74], "Zn90": [2.61, 6.44, 8.43], "Zn91": [1.15, 7.45, 3.21], "Zn93": [3.22, 3.64, 7.37], "Zn95": [11.18, 7.31, 0.21], "Zn97": [4.89, 3.11, 1.01], "Zn98": [6.66, 5.06, 7.74], "Zn99": [5.29, 2.02, 8.57], "Zn104": [1.94, 3.68, 0.03], "C105": [9.74, 5.08, 0.95]}}, {"charge": "0", "unpaired_electrons": 0, "carriers": "on or beside the defect", "formation_energy_in_r2scan_ev": 6.53, "bonds_of_the_added_C": "O at 1.45, Sn at 2.12, Sn at 2.14, Sn at 2.15 Å", "new_bonds_between_anions": ["O56–C105 at 1.45 Å"], "other_minima": [{"uncorrected_energy_over_this_in_hse06_ev": -0.18, "unpaired_electrons": 0, "carriers": "some spread over the cell"}], "unpaired_electrons_tried_in_either_method": [0, 2], "starts": {"HSE06": 2, "r²SCAN": 21}, "largest_force_ev_per_angstrom": 0.007, "relaxed_positions_of_atoms_that_moved_over_0.15_angstrom": {"O3": [3.23, 6.93, 10.1], "O35": [1.36, 3.63, 1.96], "O43": [7.0, 7.77, 3.78], "O44": [5.84, 7.5, 9.48], "O51": [4.52, 7.65, 4.66], "O56": [5.68, 6.43, 1.56], "Sn67": [8.09, 4.95, 10.62], "Sn80": [4.63, 6.11, -0.18], "Sn81": [5.25, 8.5, 3.06], "Zn84": [5.17, 10.35, 5.72], "Zn88": [4.82, 8.05, 7.96], "Zn94": [0.33, 1.45, 1.19], "Zn101": [2.48, 5.45, 2.2], "C105": [7.04, 6.64, 1.11]}}, {"charge": "−1", "unpaired_electrons": 1, "carriers": "on or beside the defect", "formation_energy_in_r2scan_ev": 8.45, "correction_included_in_hse06_ev": 0.11, "bonds_of_the_added_C": "Sn at 2.05, Sn at 2.11, Sn at 2.11 Å", "atoms_with_most_spin": [{"atom": "C105", "spin": 0.77}], "unpaired_electrons_tried_in_either_method": [1], "starts": {"HSE06": 1, "r²SCAN": 19}, "largest_force_ev_per_angstrom": 0.016, "relaxed_positions_of_atoms_that_moved_over_0.15_angstrom": {"Zn84": [5.14, 10.13, 5.65]}}, {"charge": "−2", "unpaired_electrons": 0, "formation_energy_in_r2scan_ev": 9.83, "correction_included_in_hse06_ev": 0.41, "bonds_of_the_added_C": "Sn at 2.05, Sn at 2.12, Sn at 2.13, Sn at 2.25 Å", "unpaired_electrons_tried_in_either_method": [0], "starts": {"HSE06": 1, "r²SCAN": 9}, "largest_force_ev_per_angstrom": 0.015, "relaxed_positions_of_atoms_that_moved_over_0.15_angstrom": {"O3": [3.5, 7.03, 10.13], "O18": [6.04, 6.56, 6.72], "O21": [3.83, 10.05, 10.04], "O25": [6.25, 4.61, 9.63], "O26": [8.8, 6.7, 6.07], "O44": [5.94, 7.49, 9.38], "O56": [4.6, 6.67, 2.12], "Sn80": [4.98, 6.23, 0.14], "Sn82": [8.34, 7.02, 2.5], "Zn84": [5.04, 9.68, 5.68], "Zn85": [2.45, 8.47, 0.73], "Zn88": [4.52, 8.49, 8.61], "Zn99": [5.97, 2.51, 8.93], "C105": [7.1, 6.51, 0.84]}}]}